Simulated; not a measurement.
{"formula": "ScSbTe3", "space_group": "Pnma", "property": "point defect", "of": {"defect": "interstitial H"}, "method": {"name": "r²SCAN+rVV10 supercell at one k-point, searched from several starting structures in PBEsol, corrected for its size, and set against HSE06's band edges", "program": "VASP 6.6.1, with our DFT code for the band edges and the permittivity, and pydefect 0.10.1 for the correction", "known_error": "Hydrogen's levels were 0.07 eV from measured ones on average in eight semiconductors; formation energies were 0.5 eV off for Schottky and Frenkel pairs, nearly all in halides, and a like calculation of neutral oxygen vacancies was 0.8 eV off."}, "notes": ["Charges from +1 to −1 were calculated, in a supercell of 60 atoms whose images lie 10.5 Å apart. There, at one mean-value k-point, away from Γ, VASP relaxed eleven defect structures with PBEsol, and then, with r²SCAN+rVV10, the best at each charge that the defect held. A relaxation stops, often at its first step in the second functional, once it is predicted to gain under 4 meV more in the first or 8 meV in the second, and that gain is counted. One that runs out of steps may have up to 50 meV left. The size correction (after Kumagai and Oba) uses a static permittivity of 19 to 35 by axis.", "H₂ is taken as no richer than at 1000 K and 1 bar, and all else is at 0 K.", "Only its likeliest places were calculated, so a lower one may have been missed. Only the nearest neighbours are listed, so longer bonds may be left out.", "The remaining notes are on the crystal's structure and ground state.", "Without spin–orbit coupling, a narrow gap in r²SCAN+rVV10 of a compound of Sb, Te, Hg or Tl can be too wide as well as too narrow.", "With spin–orbit coupling a gap in r²SCAN+rVV10 is usually too narrow, so it needn't be nearer the real one than the gap without."], "caution": "The crystal's structure or ground state is in some doubt; see the notes after the results.", "structure": {"cell": {"a": 10.54, "b": 4.187, "c": 14.708}, "sites": [["Sc", "4c", 0.1518, 0.25, 0.0357], ["Sb", "4c", 0.047, 0.25, 0.6447], ["Te", "4c", 0.1666, 0.25, 0.4688], ["Te", "4c", 0.2885, 0.25, 0.2102], ["Te", "4c", 0.4944, 0.25, 0.6212]], "relaxed_in": "r²SCAN+rVV10", "starting_structure": "a calculated one from the Alexandria database"}, "values": {"host_band_gap_eV": 1.15, "stable_charges": [1, -1], "transition_levels": [{"charges": "+1/-1", "above_valence_band_eV": 0.56, "below_conduction_band_eV": 0.59}], "formation_energy_with_fermi_level_at_valence_band_top_eV": {"+1": 1.12, "0": 2.02, "-1": 2.24}, "formation_energy_with_fermi_level_in_mid_gap_eV": 1.66, "growth_for_these_energies": {"favours_the_defect": "most", "chemical_potentials_from_elements_at_0_K_eV": {"H": -0.71}, "in_equilibrium_with": ["H₂ gas at 1000 K and 1 bar"]}, "capture_of_a_carrier": {"charge_before": 0, "captures": "hole", "zero_phonon_line_eV": 0.91, "relaxation_energy_eV": 0.61, "mean_phonon_energy_meV": null, "huang_rhys_factor": null, "classical_barrier_to_nonradiative_capture_eV": null, "emission_peak_if_radiative_eV": null, "emission_width_at_300_K_eV": null}}, "ground_state": {"method": "r²SCAN+rVV10", "program": "our DFT code", "energy_above_hull_meV_per_atom": 21, "magnetic_order": "none"}, "notes_on_the_results": {"notes": ["Aligned by the mean electrostatic potential, HSE06's valence-band top lies 0.16 eV below r²SCAN+rVV10's, and its conduction-band bottom 0.17 eV above r²SCAN+rVV10's, whose gap is 0.83 eV with the supercell's settings. These values leave out spin–orbit coupling, which narrows the ground state's gap by 0.16 eV. Unless it is said below, a deep level stays put while those edges move, so its depth changes by that edge's shift.", "The level (+1/−1) takes more than one electron at once (negative U), and there the charge 0 lies 0.35 eV higher.", "At a charge of +1, it has 1 Te at 1.73 Å, and one Sb atom has moved 0.8 Å away from it. At a charge of −1, it has 1 Sb at 1.79 Å.", "At a charge of 0 the defect can capture a hole from the valence-band top, which frees 0.91 eV. The atoms then rearrange, by 15.0 amu^½ Å in mass-weighted distance, and give 0.61 eV to phonons, so the emission peaks at 0.30 eV. Of that relaxation, 0.04 eV is the correction for the cell's size, mostly for the ions' polarisation beyond it. The motion and its forces are only those within the cell. An atom moves by 1.5 Å or more, so that distance is too long if a like site lies nearer. By the forces that set off that motion, the phonons' mean energy is 6 meV, and so the Huang–Rhys factor is 105. That makes the band 0.14 eV wide at half its height in the cold, and 0.42 eV at 300 K. The two states' parabolas cross 0.04 eV up, which is the classical barrier to capture without light. Any error in HSE06's gap passes into these energies. This capture is at the level (+1/0), 0.91 eV above the valence-band top and 0.24 eV below the conduction-band bottom. That isn't among the levels above, since the state at a charge of 0 misses being stable by 0.35 eV where it comes nearest. In that state, with one unpaired electron, it has 1 Sb at 1.78 Å. One pair of parabolas doesn't describe so long a move, so the phonons' energy, the Huang–Rhys factor and the barrier can't be trusted. By these energies so much of what the capture frees goes to phonons that it would hardly give light, so its peak and width are only for information. In our tests in GaN, this method's emission peaks were 0.15 to 0.9 eV too low.", "The remaining notes are on the crystal's structure and ground state.", "The ground state's band edges weren't searched for again with spin–orbit coupling, so its gap with that may be too wide."]}, "run_times": {"this_property": ["Our DFT code, r²SCAN single point, 2 runs (20 atoms): 11 s (16 k-points) and 35 s (60 k-points) on 4 vCPUs.", "Our DFT code, r²SCAN single point with band energies, 2 runs (20 atoms, 48 k-points): 9 s (bands at 12 k-points) and 27 s (bands at 75 k-points) on 16 vCPUs (AMD EPYC).", "Our DFT code, r²SCAN single point with band energies (20 atoms, 32 k-points, bands at 4 k-points): 28 s on 4 vCPUs (Intel Xeon 6975P-C).", "Our DFT code, HSE06 single point with band energies (20 atoms, 24 k-points, bands at 5 k-points): 6.2 min on 32 vCPUs (AMD EPYC).", "Our DFT code, r²SCAN DFPT Γ-point phonons, permittivity and Born charges with their ground state (20 atoms, 48 k-points, 180-point k-mesh for the density and further k-points of its own for the field's response): 19 s on one H100 GPU.", "Our DFT code, r²SCAN DFPT Γ-point phonons with their ground state (20 atoms, 144 k-points): 6.0 min on 16 vCPUs (AMD EPYC).", "pydefect, finite-size charge corrections, 13 runs: 2 to 4 s each on 4 vCPUs, summing to 35 s.", "Its runs, timed or not, include those on the perfect crystal, and any on an element, but not those behind its hull of competing phases."]}}